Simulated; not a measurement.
{"formula": "SrHfN2", "space_group": "R-3m", "property": "point defect", "of": {"defect": "C on N's site"}, "method": {"name": "r²SCAN supercell at one k-point, searched from several starting structures in PBEsol, corrected for its size, and set against HSE06's band edges", "program": "VASP 6.6.1, with our DFT code for the band edges and the permittivity, and pydefect 0.10.1 for the correction", "known_error": "Twenty-four acceptors' levels were 0.26 eV from measured ones on average, and mostly too deep; formation energies were 0.5 eV off for Schottky and Frenkel pairs, nearly all in halides, and a like calculation of neutral oxygen vacancies was 0.8 eV off."}, "notes": ["Charges from +3 to −1 were calculated, in a supercell of 64 atoms whose images lie 9.7 Å apart. There, at one mean-value k-point, away from Γ, VASP relaxed 17 defect structures with PBEsol, and then, with r²SCAN, the best at each charge that the defect held. A relaxation stops, often at its first step in the second functional, once it is predicted to gain under 4 meV more in the first or 8 meV in the second, and that gain is counted. One that runs out of steps may have up to 50 meV left. The size correction (after Kumagai and Oba) uses a static permittivity of 39 to 143 by axis.", "N₂ is taken as no richer than at 1000 K and 1 bar, and all else is at 0 K.", "Only the nearest neighbours are listed, so longer bonds may be left out.", "The remaining notes are on the crystal's structure and ground state.", "A real form can lie above another if it is made at high pressure or temperature. DFT can also misrank two forms, as r²SCAN puts rutile above anatase, and hcp Co above bcc."], "caution": "Some of these results are doubtful; see the notes after them.", "structure": {"cell": {"a": 3.341, "c": 17.712}, "sites": [["Sr", "3a", 0, 0, 0], ["Hf", "3b", 0, 0, 0.5], ["N", "6c", 0, 0, 0.2328]], "relaxed_in": "r²SCAN", "starting_structure": "a calculated one from the Materials Project"}, "values": {"host_band_gap_eV": 1.19, "stable_charges": [3, 0, -1], "further_charges_may_be_stable": true, "transition_levels": [{"charges": "+3/0", "above_valence_band_eV": 0.59, "below_conduction_band_eV": 0.6}, {"charges": "0/-1", "above_valence_band_eV": 0.7, "below_conduction_band_eV": 0.49}], "formation_energy_with_fermi_level_at_valence_band_top_eV": {"+3": 0.35, "+2": 1.36, "+1": 1.6, "0": 2.11, "-1": 2.81}, "formation_energy_with_fermi_level_in_mid_gap_eV": 2.11, "growth_for_these_energies": {"favours_the_defect": "most", "chemical_potentials_from_elements_at_0_K_eV": {"C": -0.29, "N": -2.23}, "in_equilibrium_with": ["elemental Sr", "solid Sr₂C₃ from our own calculations", "solid Hf₅C₄N from Alexandria"]}, "unpaired_electrons": {"+3": 0, "0": 1, "-1": 0}, "capture_of_a_carrier": {"charge_before": -1, "captures": "hole", "zero_phonon_line_eV": 0.7, "relaxation_energy_eV": 0.43, "mean_phonon_energy_meV": 44, "huang_rhys_factor": 9.8, "classical_barrier_to_nonradiative_capture_eV": 0.04, "emission_peak_if_radiative_eV": null, "emission_width_at_300_K_eV": null}}, "ground_state": {"method": "r²SCAN", "program": "our DFT code", "energy_above_hull_meV_per_atom": 17, "magnetic_order": "none"}, "notes_on_the_results": {"notes": ["Aligned by the mean electrostatic potential, HSE06's valence-band top lies 0.45 eV below r²SCAN's, and its conduction-band bottom 0.09 eV above r²SCAN's, whose gap is 0.65 eV with the supercell's settings. These values leave out spin–orbit coupling, which narrows the ground state's gap by 0.04 eV. Unless it is said below, a deep level stays put while those edges move, so its depth changes by that edge's shift.", "The level (+3/0) takes more than one electron at once (negative U), and there the charge +2 lies 0.43 eV higher and +1 lies 0.07 eV higher.", "At a charge of −1, it has 3 Hf at 2.24 Å and 3 Sr at 2.64 Å, where N had 3 Hf at 2.26 Å and 3 Sr at 2.63 Å. At a charge of 0, with one unpaired electron and 48% of the atoms' spin on one C, it has 3 Hf at 2.29 to 2.35 Å and 3 Sr at 2.65 Å, where N had 3 Hf at 2.26 Å and 3 Sr at 2.63 Å. At a charge of +3, it has 1 N at 1.33 Å, 2 Hf at 2.17 Å and 1 Sr at 2.77 Å, where N had 3 Hf at 2.26 Å and 3 Sr at 2.63 Å (of which 2 Sr are now 3.37 Å away and 1 Hf is now 2.82 Å away), and lies 0.9 Å off the site, and one N atom has moved 0.8 Å towards the defect's site.", "At a charge of −1 the defect can capture a hole from the valence-band top, which frees 0.70 eV. The atoms then move, by 2.0 amu^½ Å in mass-weighted distance, and give 0.43 eV to phonons, so the emission peaks at 0.27 eV. Of that relaxation, 0.22 eV is the correction for the cell's size, mostly for the ions' polarisation beyond it. The motion and its forces are only those within the cell. By the forces that set off that motion, the phonons' mean energy is 44 meV, and so the Huang–Rhys factor is 9.8. That makes the band 0.32 eV wide at half its height in the cold, and 0.39 eV at 300 K. The two states' parabolas cross 0.04 eV up, which is the classical barrier to capture without light. Any error in HSE06's gap passes into these energies. Stiff modes rule the phonons' mean energy, so the Huang–Rhys factor is a lower bound. By these energies so much of what the capture frees goes to phonons that it would hardly give light, so its peak and width are only for information. In our tests in GaN, this method's emission peaks were 0.15 to 0.9 eV too low.", "The remaining notes are on the crystal's structure and ground state.", "The crystal lies 17 meV per atom above another structure of this formula, one from the Materials Project in space group P4/nmm.", "At its size, the gap in r²SCAN is typically 20 to 40% too narrow, by our tests, and can be under half the real one."]}, "run_times": {"this_property": ["Our DFT code, r²SCAN single point (4 atoms, 196 k-points): 7 s on 4 vCPUs (Intel Xeon).", "Our DFT code, HSE06 single point (4 atoms, 256 k-points): 21 s on 16 vCPUs (AMD EPYC).", "Our DFT code, r²SCAN single point with band energies (4 atoms, 432 k-points, bands at 4 k-points): 10 s on 4 vCPUs (Intel Xeon).", "Our DFT code, r²SCAN DFPT Γ-point phonons, permittivity and Born charges with their ground state (4 atoms, 400 k-points, 1,350-point k-mesh for the density and further k-points of its own for the field's response): 3.5 min on 4 vCPUs (AMD EPYC).", "pydefect, finite-size charge corrections, 26 runs: 2 to 4 s each on 4 vCPUs, summing to 65 s.", "Its runs, timed or not, include those on the perfect crystal, and any on an element, but not those behind its hull of competing phases."]}}